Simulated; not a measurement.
{"formula": "Sc2Fe3Ge", "space_group": "P6_3/mmc", "property": "altermagnetism and spin splitting", "method": {"name": "r²SCAN", "program": "dft", "known_error": "Its classing of a given order agreed with a second analysis for all 137 antiferromagnets in our tests, so it is as sure as the calculated order and structure."}, "notes": ["The remaining notes are on the crystal's structure and ground state.", "r²SCAN puts the magnetic metals Cr, Fe and Co too low in energy beside many of their compounds, so one that has been made can seem unstable, most of all where that element is among its competing phases.", "r²SCAN can give a metal moments that are too large, or that the real one lacks, and can choose the wrong order."], "values": {"is_altermagnet": false, "largest_spin_moment_within_a_sphere_μB": 2.47, "best_other_order_less_best_altermagnet_meV_per_magnetic_atom": -328}, "structure": {"cell": {"a": 5.028, "c": 8.197}, "sites": [["Sc", "4f", "1/3", "2/3", 0.0618], ["Fe", "6h", 0.8273, 0.6546, 0.25], ["Ge", "2a", 0, 0, 0]], "relaxed_in": "r²SCAN", "starting_structure": "a calculated one from the Open Quantum Materials Database"}, "ground_state": {"method": "r²SCAN", "program": "dft", "energy_above_hull_meV_per_atom": 44, "magnetic_order": "antiferromagnetic"}, "notes_on_the_results": {"notes": ["In the calculated order, spins are parallel out to 2.60 Å, and opposed in half of the Fe–Fe pairs at 4.36 Å and in all at 4.99 Å. The real crystal's pattern can be another.", "It isn't an altermagnet, since an inversion takes one spin's atoms to the other's, which makes the two spins' bands the same at every k-point. Of the orders that were searched, the best altermagnet lies 328 meV per Fe higher. That compares the best order of each sort on the structure and k-points of the search's rougher runs, and so leaves out what each gains by relaxing."]}}